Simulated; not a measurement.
{"formula": "NaPdBr4", "space_group": "P2_1/c", "property": "one free layer's structure and bands, and the energy to peel it off the crystal", "method": {"name": "r²SCAN+rVV10, with HSE06 for the gap that is marked so", "program": "dft", "known_error": "Layers with moments or a Hubbard U are all but untested against measurement, and in our tests of r²SCAN+rVV10 on others its exfoliation energies lay within the wide scatter of measurements for three crystals and 35% under the one measurement for a fourth, the gaps of 11 monolayers were on average a fifth narrower than tunnelling spectra give on a substrate (which itself narrows them), and the ionisation energies of three dichalcogenides were within 0.15 eV of the usual values on a substrate, so that with the narrow gaps their affinities came out 0.4 to 0.6 eV too large, while wide-gap BN's ionisation energy was 1.5 eV too small. Those tests were all without HSE06."}, "notes": ["The gap is called direct or indirect in the zone of the layer's magnetic cell.", "Here k is in the reciprocal vectors of the layer's cell.", "The layer's values leave out spin–orbit coupling.", "The free layer keeps the order of spins that it has within the crystal, and no other was tried.", "The shortest contact between the crystal's layers is Br–Br.", "The layer was relaxed with about 14 Å of vacuum between its images, keeping its symmetry, and wasn't tested for distortions or unstable vibrations. Its cell is converged to about 0.3% by its stress, with any steps made between relaxations in fixed cells.", "The space group and the ground state are the bulk crystal's, as are the sizes of the errors in the later notes, though their warnings about the method hold for the layer too.", "The remaining notes are on the crystal's structure and ground state.", "Without a U, the gap in r²SCAN+rVV10 of a compound with moments on an open d shell can be several times too narrow.", "r²SCAN+rVV10 can choose the wrong magnetic order, or give one to a crystal that really has none."], "caution": "Some of these results are doubtful; see the notes after them.", "structure": {"free_layer": {"layer_group_in_its_standard_setting": "p-1", "cell": {"a": 10.463, "b": 10.474, "gamma": 95.98}, "columns": ["element", "x", "y", "height_Å", "moment_within_its_sphere_μB"], "atoms": [["Na", 0.0, 0.0, 0.0, 0.0], ["Na", 0.25, 0.75, 0.0, 0.0], ["Na", 0.5, 0.5, 0.0, 0.0], ["Na", 0.75, 0.25, 0.0, 0.0], ["Pd", 0.125, 0.375, 0.0, -0.5], ["Pd", 0.375, 0.125, 0.0, 0.5], ["Pd", 0.625, 0.875, 0.0, 0.5], ["Pd", 0.875, 0.625, 0.0, -0.5], ["Br", 0.2337, 0.983, -1.482, 0.0], ["Br", 0.4837, 0.733, -1.482, 0.0], ["Br", 0.7337, 0.483, -1.482, 0.0], ["Br", 0.9837, 0.233, -1.482, 0.0], ["Br", 0.0819, 0.5605, -1.469, -0.16], ["Br", 0.3319, 0.3105, -1.469, -0.1], ["Br", 0.5819, 0.0605, -1.469, 0.16], ["Br", 0.8319, 0.8105, -1.469, 0.1], ["Br", 0.1681, 0.1895, 1.469, 0.1], ["Br", 0.4181, 0.9395, 1.469, 0.16], ["Br", 0.6681, 0.6895, 1.469, -0.1], ["Br", 0.9181, 0.4395, 1.469, -0.16], ["Br", 0.0163, 0.767, 1.482, 0.0], ["Br", 0.2663, 0.517, 1.482, 0.0], ["Br", 0.5163, 0.267, 1.482, 0.0], ["Br", 0.7663, 0.017, 1.482, 0.0]], "relaxed_in": "r²SCAN+rVV10"}, "bulk_crystal": {"cell": {"a": 7.028, "b": 3.911, "c": 12.121, "beta": 105.39}, "sites": [["Na", "2a", 0, 0, 0], ["Pd", "2d", 0.5, 0, 0.5], ["Br", "4e", 0.1594, 0.0012, 0.3716], ["Br", "4e", 0.413, 0.0421, 0.1233]], "relaxed_in": "r²SCAN+rVV10", "starting_structure": "a calculated one from the Alexandria database"}}, "values": {"exfoliation_energy_meV_per_Å2": 15.0, "exfoliation_energy_meV_per_atom": 69, "layer_band_gap_eV": 0.78, "layer_gap_is_direct": null, "layer_least_direct_gap_eV": 0.82, "layer_least_direct_gap_at": "k = (0, 0.5)", "layer_band_gap_hse06_eV": 1.66, "layer_ionisation_energy_eV": 6.77, "layer_electron_affinity_eV": 5.98, "layer_magnetic_order": "antiferromagnetic", "layer_thickness_between_outermost_nuclei_Å": 2.96, "layer_strain_when_freed_percent": {"least": -0.6, "greatest": -0.3}, "layer_spacing_in_the_crystal_Å": 5.84, "shortest_contact_between_layers_Å": 3.57}, "ground_state": {"method": "r²SCAN+rVV10", "program": "dft", "energy_above_hull_meV_per_atom": 37, "magnetic_order": "antiferromagnetic"}, "notes_on_the_results": {"notes": ["The layer's gap comes out indirect, with its valence top at k = (0, 0.5) and its conduction bottom at k = (0.5, −0.5), but by under 0.1 eV, too little for the method to settle.", "In HSE06, by the DFT code, at the same positions and without spin–orbit coupling, the layer's gap is 1.66 eV. The crystal's gap in HSE06 is 1.50 eV.", "The cell given is the layer's magnetic one, with 4 times the area of its chemical cell."]}, "run_times": {"this_property": ["r²SCAN+rVV10 single point, 13 runs (spin-polarised): from 16 s (24 atoms, 9 k-points, cell with vacuum) to 2.8 min (48 atoms, 36 k-points) on 16 vCPUs (Intel Xeon), summing to 18 min.", "r²SCAN+rVV10 relaxation in a fixed cell, 10 runs (24 atoms, 9 k-points, spin-polarised, cell with vacuum): from 32 s (4 steps) to 63 s (5 steps) on 16 vCPUs (Intel Xeon), summing to 7.3 min.", "r²SCAN+rVV10 single point with band energies, 3 runs (24 atoms, 9 k-points, spin-polarised, cell with vacuum): from 54 s (bands at 15 k-points) to 3.0 min (bands at 62 k-points) on 16 vCPUs (Intel Xeon), summing to 6.1 min.", "HSE06 single point with band energies, 2 runs (4 k-points, spin-polarised): 86 s (24 atoms, bands at 3 k-points, cell with vacuum) and 2.7 min (48 atoms, bands at 4 k-points) on 32 vCPUs (Intel Xeon).", "Together these used 11 vCPU-hours."]}}